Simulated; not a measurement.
{"formula": "Y4IrAl", "space_group": "F-43m", "property": "Mössbauer parameters", "of": {"nucleus": "193Ir"}, "method": {"name": "r²SCAN", "program": "dft", "known_error": "These runs use's own PAW data, which differ from the ground state's."}, "notes": ["Spin–orbit coupling is left out, which can move the gradients at and beside Ir. In our tests it moved some heavy elements' by next to nothing, and Bi's in Bi₂Se₃ by over half."], "values": {"sites": {"Ir": {"isomer_shift_mm_per_s": 2.64, "quadrupole_splitting_mm_per_s": 4.32, "Vzz_1e21_V_per_m2": 28.0, "asymmetry": 0, "Vzz_axis": "along ⟨111⟩"}}}, "structure": {"cell": {"a": 13.536}, "sites": [["Y", "16e", 0.1008, 0.1008, 0.1008], ["Y", "24f", 0.3108, 0, 0], ["Y", "24g", 0.5558, 0.25, 0.25], ["Ir", "16e", 0.891, 0.891, 0.891], ["Al", "16e", 0.3275, 0.3275, 0.3275]], "relaxed_in": "r²SCAN", "starting_structure": "a calculated one from the Alexandria database"}, "ground_state": {"method": "r²SCAN", "program": "dft", "energy_above_hull_meV_per_atom": 0, "magnetic_order": "none"}, "notes_on_the_results": {"notes": ["The parameters are for atoms at rest. Velocities are for the γ ray of 73 keV. The splitting has the sign of eQVzz, for the ground level's tabulated quadrupole moment Q of +751 mb (Stone, IAEA, INDC(NDS)-0833, 2021).", "By Löwdin's projections in the DFT code, Ir's d orbitals hold 8.16 electrons, and dxy + dx²−y² − (dxz + dyz)/2 − dz² is −0.05, with z along the axis of Vzz. These counts move charge from anions to cations, so they compare only between sites with like neighbours, and to about 0.03 electron. A positive imbalance makes Vzz more positive, but uneven p orbitals, which aren't counted, often outweigh it.", "The isomer shift is against Ir metal, from the density at the nucleus by a straight line that is fitted to the measured shifts of 7 sites. So few sites make the known error itself unsure, and five of them are complex ions, which we calculated in salts of our own choice."]}, "run_times": {"this_property": ["r²SCAN single point with electric field gradients (24 atoms, 7×7×7 k-mesh): 2.9 min on 4 vCPUs (Intel Xeon).", "r²SCAN single point with electric field gradients on a coarser k-mesh as a check (24 atoms, 6×6×6 k-mesh): 85 s on 4 vCPUs (Intel Xeon).", "r²SCAN single point (24 atoms, 6×6×6 k-mesh): 18 s on 16 vCPUs (AMD EPYC).", "Together these used 22 vCPU-minutes."]}}